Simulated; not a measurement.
{"formula": "Fe2Si", "space_group": "Pnma", "property": "orbital make-up of the electronic states", "method": {"name": "r²SCAN, with Löwdin's projections of the states", "program": "our DFT code", "known_error": "In our tests on 61 crystals, our DFT code and VASP agreed within 0.05 eV on a centre and 1 point on a share nine times in ten, but another choice of orbitals often changes a share by 10 to 60% of itself, and typically moves a centre by 0.1 eV, or by 0.3 for an early metal's d and 0.7 for a metal's p."}, "notes": ["Our DFT code projects the states on free atoms' orbitals, made orthogonal by Löwdin's method, and our own script averages over energy, so counts and shares are approximate.", "A shell's centre is the mean energy of the middle 80% of its filled states, over all its element's atoms, and its marks are the means around their 10% and 90% points. Its count includes its share of the bonds, so a formally empty shell has one too.", "Energies are from the Fermi level, and states are counted down to −12 eV, or −17 for Si 3p. A shell may have gaps between its marks, so its centre is a mean and needn't be a level. Weight in a distant band can pull a mark far out, and the centre too.", "Densities of states are of both spins, and are converged to about 5%, except beside narrow peaks and in dips. Those at the Fermi level are averaged over about 0.1 eV, so beside a steep edge they take in its tail.", "The rest of the states lies in shells that aren't named, such as most elements' outer s, or in no orbital, as between the atoms. Most metals' empty p shells aren't projected on, so their neighbours' counts and shares take in part of that weight.", "The remaining notes are on the crystal's structure and ground state.", "r²SCAN puts the magnetic metals Cr, Fe and Co too low in energy beside many of their compounds, so one that has been made can seem unstable, most of all where that element is among its competing phases.", "r²SCAN can give a metal moments that are too large, or that the real one lacks, and can choose the wrong order."], "caution": "The crystal's structure or ground state is in some doubt; see the notes after the results.", "values": {"filled_shells": {"Fe 3d": {"electrons_per_atom": 6.9, "centre_eV": -2.92, "lower_mark_eV": -5.3, "upper_mark_eV": -1.0}, "Si 3p": {"electrons_per_atom": 3.2, "centre_eV": -4.92, "lower_mark_eV": -8.0, "upper_mark_eV": -1.7}}, "states_at_the_fermi_level_per_eV_per_atom": 0.5, "mean_states_per_eV_per_atom_in_ranges_from_the_fermi_level": {"−1.5 to 0 eV": 0.62, "−0.3 to 0 eV": 0.48, "0 to 0.3 eV": 0.55, "0 to 1.5 eV": 0.75}, "shares_at_the_fermi_level_percent": {"Fe 3d": 78, "Si 3p": 11, "the rest": 11}, "states_at_the_fermi_level_per_eV_per_atom_of_its_element": {"Fe 3d": 0.58, "Si 3p": 0.16}}, "structure": {"cell": {"a": 4.88, "b": 4.018, "c": 6.983}, "sites": [["Fe", "4c", 0.0201, 0.25, 0.2587], ["Fe", "4c", 0.1874, 0.25, 0.5932], ["Si", "4c", 0.1918, 0.25, 0.9291]], "relaxed_in": "r²SCAN", "starting_structure": "a calculated one from the Alexandria database"}, "ground_state": {"method": "r²SCAN", "program": "our DFT code", "energy_above_hull_meV_per_atom": 52, "magnetic_order": "ferromagnetic"}, "notes_on_the_results": {"notes": ["Within 1.5 eV of the Fermi level the density of states, per eV and atom and averaged over about 0.1 eV, is highest (1.18) at +1.40 eV. Within 1.5 eV of the Fermi level it is lowest (0.47) at −0.10 eV.", "The remaining notes are on the crystal's structure and ground state.", "Another structure of this formula, one from the Materials Project in space group P-3m1, lies 23 meV per atom below the crystal."]}, "run_times": {"this_property": ["Our DFT code, r²SCAN single point with density of states (12 atoms, 315 k-points, 2,240-point k-mesh for the density of states, spin-polarised): 54 s on 16 vCPUs (AMD EPYC)."]}}